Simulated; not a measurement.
{"formula": "Cu3ZnGe", "space_group": "R-3m", "property": "electric field gradients and quadrupole couplings", "method": {"name": "r²SCAN", "program": "dft", "known_error": "In our tests on 74 crystals, 83 quadrupole couplings of various elements lay typically 10% from the measured ones, and within 25% four times in five, though small ones can be far off."}, "notes": ["The gradients are for atoms at rest. Vzz is the tensor's principal value of largest size. A coupling is the size of eQVzz/h, for the isotope's tabulated quadrupole moment Q (Stone, IAEA, INDC(NDS)-0833, 2021)."], "caution": "Some of these results are doubtful; see the notes after them.", "values": {"sites": {"Cu": {"Vzz_1e21_V_per_m2": -1.84, "asymmetry": 0.57, "Vzz_axis": "at 40° to its shortest bond (to Ge)", "isotope": "63Cu", "quadrupole_coupling_size_MHz": 9.78, "highest_NQR_line_MHz": 5.15}, "Zn": {"Vzz_1e21_V_per_m2": 5.96, "asymmetry": 0.0, "isotope": "67Zn", "quadrupole_coupling_size_MHz": 17.6, "highest_NQR_line_MHz": 5.28}, "Ge": {"Vzz_1e21_V_per_m2": -13.0, "asymmetry": 0.0, "isotope": "73Ge", "quadrupole_coupling_size_MHz": 61.6, "highest_NQR_line_MHz": 10.3}}}, "structure": {"cell": {"a": 5.106, "c": 18.461}, "sites": [["Cu", "18h", 0.1644, 0.8356, 0.4414], ["Zn", "6c", 0, 0, 0.1142], ["Ge", "6c", 0, 0, 0.3314]], "relaxed_in": "r²SCAN", "starting_structure": "a calculated one from the Alexandria database"}, "ground_state": {"method": "r²SCAN", "program": "dft", "energy_above_hull_meV_per_atom": 76, "magnetic_order": "none"}, "notes_on_the_results": {"notes": ["By Löwdin's projections, Cu's d orbitals hold 9.77 electrons, and dxy + dx²−y² − (dxz + dyz)/2 − dz² is 0.00, with z along the axis of Vzz. These counts move charge from anions to cations, so they compare only between sites with like neighbours, and to about 0.03 electron. A positive imbalance makes Vzz more positive, but uneven p orbitals, which aren't counted, often outweigh it.", "At Zn and Ge, a coarser mesh of k-points may change the gradient by up to a quarter, or by 0.04 × 10²¹ V/m² where it is small."]}, "run_times": {"this_property": ["r²SCAN single point with electric field gradients, 2 runs (10 atoms): 11 s (1,600 k-points) and 20 s (3,584 k-points) on 16 vCPUs (Intel Xeon).", "r²SCAN single point (10 atoms, 700 k-points): 31 s on 4 vCPUs (Intel Xeon).", "Together these used 10 vCPU-minutes."]}}